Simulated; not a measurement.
{"formula": "Rb2BO3", "space_group": "P6_3/mmc", "property": "relaxed structure and formation energy", "method": {"name": "r²SCAN", "program": "dft", "known_error": "On oxides and halides in our tests, it missed measured formation enthalpies by 0.07 eV per atom and volumes by 1% on average. Its competing phases and elements may have used any of our builds. Put on one zero, their energies agreed within 0.13 meV per atom in nine of ten, but about one magnetic run in fifty ended in another state."}, "notes": ["A learned potential took the relaxation's first steps, and DFT finished it. No distortion of lower symmetry was looked for, except any that an order of spins or orbitals brings, so the crystal may be unstable against one.", "The hull is built from a list of measured and predicted phases of these elements, in the same method. Most of those were relaxed by a learned potential and then loosely by DFT, which in a few left the potential's cell as it was.", "A label such as Rb1 counts that element's sites, in the structure's order.", "The formation energy is relative to bcc Rb, α-rhombohedral B and O₂ molecules.", "Our list of phases has no other structure of this formula, so none was compared.", "Its gap is called direct or indirect in the zone of the magnetic cell, which is twice as large as the crystal's primitive cell and folds its bands.", "r²SCAN can choose the wrong magnetic order, or give one to a crystal that really has none."], "caution": "Some of these results are doubtful; see the notes after them.", "structure": {"cell": {"a": 6.158, "c": 7.144}, "sites": [["Rb", "2a", 0, 0, 0], ["Rb", "2c", "1/3", "2/3", 0.25], ["B", "2d", "1/3", "2/3", 0.75], ["O", "6h", 0.7941, 0.5882, 0.25]], "relaxed_in": "r²SCAN", "before_relaxation": {"source": "a calculated one from the Alexandria database", "space_group": "P6_3/mmc", "cell": {"a": 6.196, "c": 7.453}, "sites": [["Rb", "2a", 0, 0, 0], ["Rb", "2c", "1/3", "2/3", 0.25], ["B", "2d", "1/3", "2/3", 0.75], ["O", "6h", 0.7944, 0.5888, 0.25]]}}, "values": {"formation_energy_eV_per_atom": -1.982, "energy_above_hull_meV_per_atom": 54, "cohesive_energy_eV_per_atom": 4.68, "band_gap_eV": 1.17, "gap_is_direct": false, "least_direct_gap_eV": 1.27, "density_g_per_cm3": 3.25, "volume_Å3_per_atom": 19.55, "magnetic_order": "antiferromagnetic", "kind_of_order_is_decided_in_this_method": false, "net_moment_μB_per_formula_unit": 0.0, "dimensions_of_bonding": 3, "is_polar": false, "nearest_neighbours_Å": {"B–O": 1.36, "Rb–O": 2.83}, "neighbours": {"Rb1": "6 O at 2.83 Å [RbO₆ octahedron, angles 84 to 96°]", "Rb2": "6 O at 3.11 Å", "B": "3 O at 1.36 Å", "O": "1 B at 1.36 Å and 4 Rb (2 at 2.83 and 2 at 3.11 Å)"}, "shortest_distances_of_other_pairs_Å": {"Rb–Rb": 3.57}, "lowest_mixture_of_other_formulas": [{"formula": "Rb4B2O5", "space_group": "C2/c", "share_of_atoms": 0.611, "formation_energy_eV_per_atom": -2.189, "structure_is_by_analogy": true}, {"formula": "RbBO2", "space_group": "R-3c", "share_of_atoms": 0.222, "formation_energy_eV_per_atom": -2.44, "structure_is_from": "the Materials Project"}, {"formula": "RbO2", "space_group": "Immm", "share_of_atoms": 0.167, "formation_energy_eV_per_atom": -0.936, "structure_is_by_analogy": true}], "energy_above_that_mixture_meV_per_atom": 54}, "notes_on_the_results": {"notes": ["The relaxed crystal is itself among the listed phases, one from Alexandria.", "The magnetic order is undecided, since the lowest states are too close to rank with confidence.", "The gap depends on the order: in r²SCAN and on the same k-points, another state, with a net moment of 1.0 μB per formula unit, has a gap that is 0.06 eV narrower.", "Where a spin is spread over several atoms, as here, the gap in r²SCAN was typically about half of HSE06's in our tests."]}, "run_times": {"relaxation_and_ground_state": ["The learned potential PET-MAD, first guess at the structure, which DFT may not use (12 atoms): 11 s on 4 vCPUs (AMD EPYC).", "r²SCAN single point, 18 runs: from 5 s (12 atoms, 4×4×4 k-mesh, spin-polarised, light settings) to 69 s (24 atoms, 108 k-points, spin-polarised) on 4 vCPUs, summing to 5.2 min.", "r²SCAN relaxation (12 atoms, 4×4×4 k-mesh, spin-polarised, 5 steps): 18 s on 4 vCPUs (Intel Xeon Platinum 8375C).", "r²SCAN single point with band energies (24 atoms, 108 k-points, bands at 57 k-points, spin-polarised): 50 s on 16 vCPUs (Intel Xeon).", "r²SCAN single point with band energies (24 atoms, 108 k-points, bands at 23 k-points, spin-polarised): 42 s on 4 vCPUs (AMD EPYC 9R45).", "Together these used 39 vCPU-minutes."]}}